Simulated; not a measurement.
{"formula": "Ge3(PO4)F3", "space_group": "P1", "property": "Seebeck coefficient against doping and temperature", "of": {"carriers": "electrons"}, "method": {"name": "Boltzmann equation at a constant relaxation time, on HSE06's bands with spin–orbit coupling, as our own script fitted them to its levels and r²SCAN's", "program": "The DFT code and BoltzTraP2 26.3.1", "known_error": "In our only tests with gaps over 1 eV in r²SCAN, on three oxides and TiCoSb, whose gaps reach 2.2 eV, it fell short of all 14 measured coefficients, typically by a third."}, "notes": ["BoltzTraP2 interpolated the bands from 386 k-points that symmetry leaves distinct, and misses further points near the edges by about 1 meV.", "Each mass is that of one parabolic band with as many electrons and the same conductivity or Seebeck coefficient.", "The values without an axis are for grains of all orientations side by side. In so low a symmetry the axes are the conductivity's principal ones, which are found anew at each doping and temperature.", "While one sign of carrier conducts, the coefficient depends on how the relaxation time changes with energy, and not on its length. The second set of values has scattering in proportion to the density of states, which in doped crystals missed measurements by more, nearly always falling short, and sometimes had the wrong sign.", "The highest power factor is sought among the dopings of 10¹⁷ to 10²¹ per cm³ that give the coefficient the carriers' own sign, and leave the Fermi level within 0.5 eV of the gap.", "Doping only moves the Fermi level in the static crystal's bands, which is crude at 10²¹ per cm³. Phonon drag and polarons are left out, and whether the crystal can be so doped or so heated isn't calculated.", "The remaining notes are on the crystal's structure and ground state.", "The gap in r²SCAN is typically 20 to 30% too narrow, by our tests."], "structure": {"cell": {"a": 4.627, "b": 6.723, "c": 6.974, "alpha": 113.32, "beta": 104.54, "gamma": 102.8}, "sites": [["Ge", "1a", 0, 0, 0], ["Ge", "1a", 0.0282, 0.4004, 0.6579], ["Ge", "1a", 0.7546, 0.6844, 0.3038], ["P", "1a", 0.4542, -0.0046, 0.6108], ["O", "1a", 0.0994, 0.963, 0.5735], ["O", "1a", 0.452, 0.7864, 0.4091], ["O", "1a", 0.6095, 0.9958, 0.8335], ["O", "1a", 0.6145, 0.2248, 0.6187], ["F", "1a", 0.2047, 0.4423, 0.9386], ["F", "1a", 0.7595, 0.8798, 0.1527], ["F", "1a", 0.8923, 0.6815, 0.7875]], "relaxed_in": "r²SCAN", "starting_structure": "a calculated one from the Alexandria database"}, "values": {"net_doping_per_cm3": [1e+18, 1e+19, 1e+20, 1e+21], "seebeck_coefficient_microvolt_per_K": {"300 K": [-599, -402, -218, -94], "600 K": [-714, -516, -321, -144], "900 K": [-761, -563, -365, -173]}, "seebeck_coefficient_with_scattering_by_density_of_states_microvolt_per_K": {"300 K": [-523, -326, -140, -34], "600 K": [-626, -428, -234, -76], "900 K": [-689, -491, -295, -116]}, "seebeck_coefficient_by_axis_microvolt_per_K": {"best conducting": {"300 K": [-597, -400, -215, -89], "600 K": [-707, -509, -315, -139], "900 K": [-756, -557, -360, -169]}, "second": {"300 K": [-594, -398, -216, -97], "600 K": [-719, -521, -327, -149], "900 K": [-767, -568, -371, -178]}, "third": {"300 K": [-633, -435, -247, -111], "600 K": [-734, -535, -339, -152], "900 K": [-770, -572, -374, -178]}}, "conductivity_over_relaxation_time_1e18_per_ohm_m_s": {"300 K": [0.02, 0.2, 1.9, 16], "600 K": [0.016, 0.16, 1.6, 14], "900 K": [0.013, 0.13, 1.2, 11]}, "conductivity_over_relaxation_time_by_axis_1e18_per_ohm_m_s": {"best conducting": {"300 K": [0.035, 0.35, 3.4, 28], "600 K": [0.028, 0.27, 2.7, 23], "900 K": [0.021, 0.21, 2.1, 18]}, "second": {"300 K": [0.018, 0.18, 1.8, 15], "600 K": [0.015, 0.15, 1.5, 13], "900 K": [0.012, 0.12, 1.2, 11]}, "third": {"300 K": [0.0051, 0.051, 0.53, 5.6], "600 K": [0.0052, 0.052, 0.52, 4.9], "900 K": [0.0044, 0.044, 0.44, 4.0]}}, "fermi_level_above_the_conduction_band_bottom_eV": {"300 K": [-0.11, -0.05, 0.02, 0.13], "600 K": [-0.29, -0.17, -0.05, 0.1], "900 K": [-0.51, -0.33, -0.15, 0.05]}, "conductivity_mass_in_electron_masses": {"300 K": [1.4, 1.4, 1.5, 1.8], "600 K": [1.8, 1.8, 1.8, 2.1], "900 K": [2.2, 2.2, 2.3, 2.6]}, "seebeck_mass_in_electron_masses": {"300 K": [2.3, 2.3, 2.4, 3.3], "600 K": [2.8, 2.8, 2.8, 2.9], "900 K": [2.6, 2.6, 2.6, 2.5]}, "highest_power_factor_over_relaxation_time_1e10_W_per_m_K2_s": {"300 K": 14, "600 K": 29, "900 K": 33}, "doping_at_that_power_factor_per_cm3": {"300 K": 8e+20, "600 K": 8e+20, "900 K": 9e+20}, "seebeck_coefficient_at_that_power_factor_microvolt_per_K": {"300 K": -105, "600 K": -163, "900 K": -186}, "gap_of_these_bands_eV": 5.32}, "ground_state": {"method": "r²SCAN", "program": "dft", "energy_above_hull_meV_per_atom": 16, "magnetic_order": "none"}, "notes_on_the_results": {"notes": ["The bands are r²SCAN's, corrected by a fit to HSE06's own levels at 49 k-points. Near the edges the fit misses a point that is left out of it by about 2 meV, on average.", "The bands have a gap of 5.32 eV, against a gap of 4.58 eV in r²SCAN with spin–orbit coupling.", "Within 0.3 eV of their bottom, the conduction bands have minima at the zone-boundary point k = (0, 0.5, 0) (one valley) and at the zone-boundary point k = (0, 0.5, −0.5) (one valley, 0.09 eV higher). Here k is in the reciprocal axes of the conventional cell. Valleys with a barrier of under 15 meV between them count as one."]}, "run_times": {"this_property": ["r²SCAN+SOC single point with band energies, 5 runs (11 atoms, 60 k-points): from 52 s (bands at 19 k-points) to 3.1 min (bands at 122 k-points) on 16 vCPUs (Intel Xeon), summing to 8.4 min.", "Gaussian-process model of a hybrid's correction to the bands, 3 runs: 3 s each on 4 vCPUs (AMD EPYC), summing to 9 s.", "HSE06+SOC single point with band energies, 2 runs (11 atoms, 36 k-points, light settings): 5.4 min (bands at 12 k-points) and 12 min (bands at 18 k-points) on 16 vCPUs (Intel Xeon).", "BoltzTraP2, band interpolation and Boltzmann transport (11 atoms, 12 bands, 386 irreducible k-points): 5 s on 4 vCPUs (AMD EPYC).", "BoltzTraP2, band interpolation and search for valleys (11 atoms, 12 bands, 386 irreducible k-points): 2 s on 4 vCPUs (AMD EPYC).", "Together these used 6.8 vCPU-hours."]}}